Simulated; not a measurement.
{"property": "hyperfine couplings of a paramagnetic defect, as ESR and ENDOR would see them", "host": "crystalline InGaZnO₄, with Ga and Zn ordered in rows", "formula": "InGaZnO4", "defect": "Mn on a site of Ga", "symbol": "Mn_Ga", "charge": -1, "spin_S": "5/2", "method": "Every coupling is calculated by DFT, and not measured, in the plane-wave PAW program VASP 6.6.1 (a patched build), with the tensors as in Szász, Hornos, Marsman and Gali (Phys. Rev. B 88, 075202). Each is under its method's name: the screened hybrid HSE06; DD-PBE0, an unscreened hybrid with a share of 1/ε∞ = 0.247 of exact exchange (with ε∞ from r²SCAN in our DFT code); the meta-GGA r²SCAN; or the GGA PBEsol. With less exact exchange a trapped carrier tends to spread further. The cell has 168 sites, on r²SCAN's lattice from our DFT code, with one mean-value k-point, a cutoff of 405 eV and the PAW files Ga_d_GW, In_d, Mn_pv, O and Zn_GW. The starting structure and the spin came from an earlier search over sites, shapes and spins, in r²SCAN and HSE06 in our DFT code. HSE06 relaxed it at that spin, aiming at forces under 0.05 eV/Å. Each method was then made self-consistent at that one structure and spin, from HSE06's orbitals. To show the one k-point's error, which is probably smaller in the hybrids, PBEsol was also run on a 2×2×2 Monkhorst–Pack mesh. The contact term includes VASP's perturbative term for the core's polarisation at Mn and O, which VASP finds with a GGA's potential in every method. It leaves out the frozen core's polarisation at Ga, In and Zn. No zero-field splitting is given, since this method can't give one for spins on heavier atoms or on separate anions. The calculation is scalar-relativistic, with no spin–orbit coupling, and so has no g shift and no orbital term. It has no vibrations either. Nuclear spins, moments and abundances are from EasySpin's table, after Stone (IAEA INDC(NDS)-0658 and 0650). For Zn the quadrupole moment is from Stone's later table (INDC(NDS)-0833).", "lab_check": "For transition-metal guests' own nuclei, the method missed its check against 28 measured couplings: HSE06's median error in a coupling's size was 39%, with 8 within 30%. DD-PBE0's was 39%, r²SCAN's 51% and PBEsol's 48%. Even the 16 d³ and d⁵ ions of V to Fe, which have little orbital moment, were all too small in size in HSE06, by 30 to 57%. The 5 d⁷ and d⁸ ions of Co, Ni and Cu, whose orbital term is left out, were all too large, by 15 to 216%. For nuclei other than transition-metal guests' own, the method passed its check against 73 measured couplings of 45 centres: HSE06's median error in a coupling's size was 7%, with 65 within 30%. DD-PBE0's was 7%, r²SCAN's 10% and PBEsol's 19%. HSE06's median error in 16 measured quadrupole couplings' sizes was 8%, and 58 of 71 centres had the point group of their source's model. Signs weren't checked, and many of the measured values were read from abstracts or from others' tables. Another 8 measured centres have no finished calculation.", "known_error": "In tests in HSE06 on a few centres, the largest coupling of the atom with the most spin changed by up to 7% in a cell twice as large (5 centres, in SiC, AlN, Si₃N₄ and HfO₂), by up to 3% with a higher cutoff and finer grids (9 centres), and by under 1% when relaxed further (10). In the first two of those tests, weaker couplings changed by up to 11% and 6%. All of those were at the Γ point. For five more centres in smaller cells of InGaZnO₄, In₂O₃ and ZnO, three of them at a mean-value point, the higher cutoff and finer grids changed none by over 4%. In narrower gaps the spin reaches further, and the errors are larger: for Se⁺ in Si, in PBEsol, 512 sites on a mesh changed the nearest Si's coupling by about 20%, and a weaker one by over a factor of two. Each PAW file was tested on a few small radicals or free ions, against all-electron X2C in PySCF in the same functional, with the coupling's operator by our own code. Each isotope below has VASP's error in a for the worst test with s-like spin, and for the worst with pure p or d spin, whose a comes from polarisation alone, where there was such a test. Those errors are percentages of the all-electron HSE06 value, and a positive one lies on the side away from zero. With p or d spin, much of r²SCAN's and PBEsol's difference from HSE06 in a is this error in the core's treatment, so b and the atoms' spins compare the functionals more fairly. The field gradients weren't tested in that way. Quadrupole couplings of B, Zn, Ga, Ge and In may be somewhat off. Searching 47 defects again, with three times the random moves, found a state that was over 0.1 eV lower at 5 of their 154 stable charges (3%), all in oxides.", "definitions": "Couplings are for H = S·A·I, with the state's whole spin S, and include the sign of the isotope's magnetic moment. The isotropic part a is the contact term. The axial part b is half of the dipolar principal value of largest size, so an axial tensor has a + 2b along its axis and a − b across it. At g = 2, 28.0 MHz splits a line by 1 mT. Vzz is the electric field gradient's principal value of largest size, and η is |Vxx − Vyy|/|Vzz|. In the methods other than HSE06, b and Vzz are from the principal values whose axes lie nearest to HSE06's. An atom's spin is the net spin, in electrons, of all the space that is nearer to it than to any other atom, so a vacancy's is shared among its neighbours. The parts by angular momentum are those within its PAW sphere, which misses much of a diffuse orbital and can take in some of a neighbour's. Places are in Å from the defect's middle. They and the axes are in the Cartesian frame of the primitive cell below. A small v is a vacancy.", "notes": ["In PBEsol on the mesh a level is partly filled, or a filled one lies above an empty one, so there the state isn't a gapped ground state at this spin.", "Spin lies in the d shell of Mn. Except in high-spin d⁵ and octahedral d³, the missing orbital term can change its couplings by up to a factor of three, or even their sign."], "structure_in_HSE06": {"in_words": "One Mn lies on a 5-fold site of Ga, with 5 O at 2.06 to 2.27 Å.", "atoms_as_element_x_y_z_spin": ["Mn 0.00 0.00 0.00 4.63", "O 1.75 1.01 -0.39 0.07", "O 0.06 -2.05 -0.28 0.07", "O -1.75 1.08 -0.28 0.07", "O 0.00 0.01 2.08 0.06", "O 0.05 0.03 -2.27 0.04"]}, "spin_on_all_atoms_by_element": {"HSE06": {"Ga": 0.01, "In": 0.01, "Mn": 4.63, "O": 0.33, "Zn": 0.02}, "DD-PBE0": {"Ga": 0.01, "In": 0.01, "Mn": 4.63, "O": 0.33, "Zn": 0.02}, "r²SCAN": {"Ga": 0.02, "In": 0.01, "Mn": 4.57, "O": 0.37, "Zn": 0.03}, "PBEsol": {"Ga": 0.03, "In": 0.02, "Mn": 4.44, "O": 0.46, "Zn": 0.05}, "PBEsol on the mesh": {"Ga": 0.05, "In": 0.04, "Mn": 4.36, "O": 0.49, "Zn": 0.06}}, "isotopes": {"⁵⁵Mn": {"I": "5/2", "γ/2π_MHz/T": 10.529, "Q_barn": 0.33, "natural_abundance_percent": 100.0, "tests_on_radicals": {"with pure d spin": {"all_electron_a_in_HSE06_MHz": -291, "VASP's_error_percent": {"HSE06": -9, "r²SCAN": 13, "PBEsol": 0}}}}, "¹¹⁵In": {"I": "9/2", "γ/2π_MHz/T": 9.386, "Q_barn": 0.77, "natural_abundance_percent": 95.71, "tests_on_radicals": {"with s-like spin": {"all_electron_a_in_HSE06_MHz": 3007, "VASP's_error_percent": {"HSE06": -3, "r²SCAN": 0, "PBEsol": 1}}, "with pure p spin": {"all_electron_a_in_HSE06_MHz": -489, "VASP's_error_percent": {"HSE06": -3, "r²SCAN": 2, "PBEsol": -2}}, "VASP's_error_in_b_in_HSE06_percent": 0}}, "⁶⁹Ga": {"I": "3/2", "γ/2π_MHz/T": 10.248, "Q_barn": 0.171, "natural_abundance_percent": 60.108, "tests_on_radicals": {"with s-like spin": {"all_electron_a_in_HSE06_MHz": 1783, "VASP's_error_percent": {"HSE06": -1, "r²SCAN": -3, "PBEsol": 0}}, "with pure p spin": {"all_electron_a_in_HSE06_MHz": -310, "VASP's_error_percent": {"HSE06": 22, "r²SCAN": 31, "PBEsol": 5}}, "VASP's_error_in_b_in_HSE06_percent": -2}}, "¹⁷O": {"I": "5/2", "γ/2π_MHz/T": -5.774, "Q_barn": -0.0256, "natural_abundance_percent": 0.038, "tests_on_radicals": {"with s-like spin": {"all_electron_a_in_HSE06_MHz": -275, "VASP's_error_percent": {"HSE06": 3, "r²SCAN": 15, "PBEsol": 6}}, "with pure p spin": {"all_electron_a_in_HSE06_MHz": -58.8, "VASP's_error_percent": {"HSE06": 5, "r²SCAN": 69, "PBEsol": 19}}, "VASP's_error_in_b_in_HSE06_percent": 2}}, "⁶⁷Zn": {"I": "5/2", "γ/2π_MHz/T": 2.669, "Q_barn": 0.122, "natural_abundance_percent": 4.1, "tests_on_radicals": {"with s-like spin": {"all_electron_a_in_HSE06_MHz": 577, "VASP's_error_percent": {"HSE06": -2, "r²SCAN": -1, "PBEsol": 0}}, "VASP's_error_in_b_in_HSE06_percent": 3}}}, "about_the_shells": "No symmetry was imposed on the runs. The approximate point group has those of the crystal's operations that keep the nearby atoms within 0.07 Å (0.2 Å in a flexible network, if its bonds match), and the main spins and their couplings within 15%, in HSE06 or on a mesh if one was run. Spins and tensors are averaged over it, since the supercell and its k-point often have less symmetry than the defect. Where they split like nuclei by more than that, the group found is too low. A shell is the nuclei of one element that lie about as far from the defect's middle and whose principal values match within about 5% of the largest, by symmetry or by chance. Its values are their mean, and its place, neighbours and axis are those of one of them. Only the defect's own atoms, those with the most spin and the most strongly coupled are given, and none that lies nearly as close to the defect's image in the next cell. The values are for one frozen structure, whose spin can be gathered on fewer atoms than ESR finds. A real centre that hops or tunnels between like distortions shows their average, and one on another of the host's sites may differ.", "approximate_point_group": "Cs", "shells": [{"nucleus": "⁵⁵Mn", "count": 1, "role": "the defect's own and the one with the most spin in HSE06", "caution": "Some of these results are doubtful; see the notes after them.", "place_Å": "0.00 0.00 0.00", "neighbours": "5 O at 2.06 to 2.27 Å", "spin_on_each_atom": {"HSE06": 4.633, "DD-PBE0": 4.631, "r²SCAN": 4.572, "PBEsol": 4.443, "PBEsol on the mesh": 4.364}, "spin_in_its_sphere_in_HSE06": {"s": 0.021, "p": 0.038, "d": 4.472}, "isotropic_a_MHz": {"HSE06": -149, "DD-PBE0": -149, "r²SCAN": -119, "PBEsol": -118, "PBEsol on the mesh": -114}, "core's_part_of_a_in_HSE06_MHz": -235, "axial_b_MHz": {"HSE06": 0.78, "DD-PBE0": 0.79, "r²SCAN": 0.83, "PBEsol": -0.66, "PBEsol on the mesh": -3.45}, "principal_values_in_HSE06_MHz": [-150, -150, -147], "axis_of_b_in_HSE06": "-0.19 -0.11 0.97", "quadrupole_coupling_eQVzz/h_MHz": {"HSE06": -12.5, "DD-PBE0": -12.5, "r²SCAN": -12.3, "PBEsol": -7.96, "PBEsol on the mesh": -3.79}, "η_in_HSE06": 0.99, "notes_on_the_results": {"caution": ["Between the one k-point and the mesh, PBEsol differs by over a third in this shell's quadrupole coupling, so every method is rough there."]}}, {"nucleus": "¹¹⁵In", "count": 2, "place_Å": "0.01 -1.89 3.10", "from_the_nearest_atom_with_the_most_spin_Å": 3.63, "neighbours": "6 O at 2.15 to 2.22 Å", "spin_on_each_atom": {"HSE06": 0.002, "DD-PBE0": 0.002, "r²SCAN": 0.003, "PBEsol": 0.004, "PBEsol on the mesh": 0.004}, "spin_in_its_sphere_in_HSE06": {"s": 0.002, "p": 0.001}, "isotropic_a_MHz": {"HSE06": 10.1, "DD-PBE0": 10.1, "r²SCAN": 15.1, "PBEsol": 20.6, "PBEsol on the mesh": 20.7}, "axial_b_MHz": {"HSE06": 0.47, "DD-PBE0": 0.47, "r²SCAN": 0.47, "PBEsol": 0.51, "PBEsol on the mesh": 0.51}, "principal_values_in_HSE06_MHz": [11.0, 9.74, 9.49], "axis_of_b_in_HSE06": "-0.02 0.77 -0.64", "quadrupole_coupling_eQVzz/h_MHz": {"HSE06": 164, "DD-PBE0": 164, "r²SCAN": 155, "PBEsol": 157, "PBEsol on the mesh": 157}, "η_in_HSE06": 0.57}, {"nucleus": "⁶⁹Ga", "count": 2, "place_Å": "-1.66 2.89 0.02", "from_the_nearest_atom_with_the_most_spin_Å": 3.33, "neighbours": "5 O at 1.84 to 2.22 Å", "spin_on_each_atom": {"HSE06": 0.005, "DD-PBE0": 0.005, "r²SCAN": 0.007, "PBEsol": 0.009, "PBEsol on the mesh": 0.009}, "spin_in_its_sphere_in_HSE06": {"s": 0.002, "p": 0.002, "d": 0.001}, "isotropic_a_MHz": {"HSE06": 8.83, "DD-PBE0": 8.87, "r²SCAN": 12.8, "PBEsol": 16.3, "PBEsol on the mesh": 16.7}, "axial_b_MHz": {"HSE06": 0.51, "DD-PBE0": 0.51, "r²SCAN": 0.5, "PBEsol": 0.51, "PBEsol on the mesh": 0.52}, "principal_values_in_HSE06_MHz": [9.85, 8.62, 8.03], "axis_of_b_in_HSE06": "-0.24 0.97 0.09", "quadrupole_coupling_eQVzz/h_MHz": {"HSE06": 17.5, "DD-PBE0": 17.5, "r²SCAN": 16.5, "PBEsol": 15.2, "PBEsol on the mesh": 15.0}, "η_in_HSE06": 0.96}, {"nucleus": "¹⁷O", "count": 1, "place_Å": "0.00 0.01 2.08", "from_the_nearest_atom_with_the_most_spin_Å": 2.08, "neighbours": "1 Mn at 2.08 Å and 3 In at 2.15 to 2.18 Å", "spin_on_each_atom": {"HSE06": 0.059, "DD-PBE0": 0.06, "r²SCAN": 0.064, "PBEsol": 0.068, "PBEsol on the mesh": 0.062}, "spin_in_its_sphere_in_HSE06": {"s": 0.004, "p": 0.021}, "isotropic_a_MHz": {"HSE06": -7.97, "DD-PBE0": -7.96, "r²SCAN": -9.71, "PBEsol": -8.08, "PBEsol on the mesh": -6.96}, "core's_part_of_a_in_HSE06_MHz": 0.71, "axial_b_MHz": {"HSE06": -0.79, "DD-PBE0": -0.79, "r²SCAN": -0.77, "PBEsol": -0.57, "PBEsol on the mesh": -0.36}, "principal_values_in_HSE06_MHz": [-9.56, -7.23, -7.14], "axis_of_b_in_HSE06": "0.01 0.00 1.00", "quadrupole_coupling_eQVzz/h_MHz": {"HSE06": 1.23, "DD-PBE0": 1.24, "r²SCAN": 1.15, "PBEsol": 0.81, "PBEsol on the mesh": 0.51}, "η_in_HSE06": 0.25}, {"nucleus": "¹⁷O", "count": 1, "place_Å": "1.75 1.01 -0.39", "from_the_nearest_atom_with_the_most_spin_Å": 2.06, "neighbours": "2 Zn at 1.93 Å, 1 Ga at 2.01 Å and 1 Mn at 2.06 Å", "spin_on_each_atom": {"HSE06": 0.068, "DD-PBE0": 0.068, "r²SCAN": 0.076, "PBEsol": 0.086, "PBEsol on the mesh": 0.088}, "spin_in_its_sphere_in_HSE06": {"s": 0.004, "p": 0.031}, "isotropic_a_MHz": {"HSE06": -7.55, "DD-PBE0": -7.55, "r²SCAN": -9.99, "PBEsol": -9.13, "PBEsol on the mesh": -8.96}, "core's_part_of_a_in_HSE06_MHz": 1.06, "axial_b_MHz": {"HSE06": -0.94, "DD-PBE0": -0.94, "r²SCAN": -1.01, "PBEsol": -0.99, "PBEsol on the mesh": -0.98}, "principal_values_in_HSE06_MHz": [-9.42, -7.14, -6.09], "axis_of_b_in_HSE06": "0.85 0.49 -0.19", "quadrupole_coupling_eQVzz/h_MHz": {"HSE06": 1.24, "DD-PBE0": 1.24, "r²SCAN": 1.17, "PBEsol": 1.01, "PBEsol on the mesh": 0.84}, "η_in_HSE06": 0.35}, {"nucleus": "¹⁷O", "count": 2, "place_Å": "0.06 -2.05 -0.28", "from_the_nearest_atom_with_the_most_spin_Å": 2.07, "neighbours": "1 Ga at 1.84 Å, 2 Zn at 1.94 to 2.19 Å and 1 Mn at 2.07 Å", "spin_on_each_atom": {"HSE06": 0.065, "DD-PBE0": 0.066, "r²SCAN": 0.073, "PBEsol": 0.084, "PBEsol on the mesh": 0.083}, "spin_in_its_sphere_in_HSE06": {"s": 0.004, "p": 0.027}, "isotropic_a_MHz": {"HSE06": -7.63, "DD-PBE0": -7.64, "r²SCAN": -10.2, "PBEsol": -9.46, "PBEsol on the mesh": -9.35}, "core's_part_of_a_in_HSE06_MHz": 0.9, "axial_b_MHz": {"HSE06": -0.81, "DD-PBE0": -0.81, "r²SCAN": -0.84, "PBEsol": -0.84, "PBEsol on the mesh": -0.77}, "principal_values_in_HSE06_MHz": [-9.25, -6.97, -6.68], "axis_of_b_in_HSE06": "0.08 0.98 0.17", "quadrupole_coupling_eQVzz/h_MHz": {"HSE06": -3.52, "DD-PBE0": -3.51, "r²SCAN": -3.35, "PBEsol": -3.22, "PBEsol on the mesh": -3.11}, "η_in_HSE06": 0.82}, {"nucleus": "¹¹⁵In", "count": 1, "place_Å": "1.66 0.96 3.11", "from_the_nearest_atom_with_the_most_spin_Å": 3.66, "neighbours": "6 O at 2.17 to 2.23 Å", "spin_on_each_atom": {"HSE06": 0.002, "DD-PBE0": 0.002, "r²SCAN": 0.003, "PBEsol": 0.004, "PBEsol on the mesh": 0.004}, "spin_in_its_sphere_in_HSE06": {"s": 0.001, "p": 0.001}, "isotropic_a_MHz": {"HSE06": 8.12, "DD-PBE0": 8.06, "r²SCAN": 12.5, "PBEsol": 16.7, "PBEsol on the mesh": 18.3}, "axial_b_MHz": {"HSE06": 0.43, "DD-PBE0": 0.44, "r²SCAN": 0.43, "PBEsol": 0.47, "PBEsol on the mesh": 0.47}, "principal_values_in_HSE06_MHz": [8.98, 7.8, 7.56], "axis_of_b_in_HSE06": "0.66 0.38 0.64", "quadrupole_coupling_eQVzz/h_MHz": {"HSE06": 185, "DD-PBE0": 185, "r²SCAN": 176, "PBEsol": 181, "PBEsol on the mesh": 182}, "η_in_HSE06": 0.27}, {"nucleus": "⁶⁷Zn", "count": 2, "place_Å": "1.68 2.88 0.10", "from_the_nearest_atom_with_the_most_spin_Å": 3.33, "neighbours": "4 O at 1.93 to 2.01 Å", "spin_on_each_atom": {"HSE06": 0.004, "DD-PBE0": 0.004, "r²SCAN": 0.005, "PBEsol": 0.008, "PBEsol on the mesh": 0.008}, "spin_in_its_sphere_in_HSE06": {"s": 0.001, "p": 0.001, "d": 0.001}, "isotropic_a_MHz": {"HSE06": 0.97, "DD-PBE0": 0.98, "r²SCAN": 1.46, "PBEsol": 2.18, "PBEsol on the mesh": 2.33}, "axial_b_MHz": {"HSE06": 0.13, "DD-PBE0": 0.13, "r²SCAN": 0.13, "PBEsol": 0.14, "PBEsol on the mesh": 0.14}, "principal_values_in_HSE06_MHz": [1.23, 0.93, 0.75], "axis_of_b_in_HSE06": "0.34 0.93 0.11", "quadrupole_coupling_eQVzz/h_MHz": {"HSE06": -7.28, "DD-PBE0": -7.3, "r²SCAN": -6.92, "PBEsol": -6.59, "PBEsol on the mesh": -6.36}, "η_in_HSE06": 0.93}], "agreement_between_methods": {"about": "Each is against HSE06. The overlap is 1 − Σ|s − s′|/Σ(|s| + |s′|) over all atoms, and is 1 where their spins are the same. The counts and the mean are over the shells above that have a principal value of 5 MHz or more in HSE06, and the mean is of the changes' sizes, in the principal value whose axis lies nearest to that of HSE06's largest. DD-PBE0 has nearly HSE06's share of exact exchange in this host, so their agreement is little test.", "DD-PBE0": {"overlap_of_the_atoms'_spins": 1.0, "shells_with_the_same_sign_of_a": "7 of 7", "same_strongest_shell": true, "mean_change_in_the_largest_principal_value_percent": 0}, "r²SCAN": {"overlap_of_the_atoms'_spins": 0.99, "shells_with_the_same_sign_of_a": "7 of 7", "same_strongest_shell": true, "mean_change_in_the_largest_principal_value_percent": 32}, "PBEsol": {"overlap_of_the_atoms'_spins": 0.96, "shells_with_the_same_sign_of_a": "7 of 7", "same_strongest_shell": true, "mean_change_in_the_largest_principal_value_percent": 47}}, "host_crystal": {"space_group": "P2/m", "primitive_cell_Å": ["6.6346 0.0248 0.0275", "-1.6479 2.8543 0.0000", "1.6985 0.9806 8.6074"], "supercell_matrix": [[-2, -3, 1], [0, 3, -1], [-1, -3, -1]], "nearest_image_Å": 13.2}, "run_times": ["a rough start in PBEsol or PBEsol+U, an HSE06 relaxation, and the couplings in HSE06 and then in the three other methods, and in PBEsol on a mesh, in VASP (168 atoms): 24,458 s on 32 vCPUs (AMD EPYC)."]}